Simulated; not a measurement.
{"formula": "CoIn2GeO6", "space_group": "R3", "property": "piezoelectric response", "method": {"name": "r²SCAN+U (U = 2.3 eV on Co), from the Berry phases and stresses of strained cells, the Born charges and the vibrations at Γ, at 0 K, with those charges from Berry phases, and with the electronic permittivity in HSE06, in its magnetic order and averaged over that order's domains", "program": "dft", "known_error": "In our tests of r²SCAN on three crystals like wurtzite, d₃₃ was 2 to 20% from the measured one, and a soft crystal's coefficients, or those whose electrons' and atoms' parts largely cancel, can be much further off; none of those tests was on a magnet."}, "notes": ["The coefficients are the independent ones of one structural domain, in Voigt's notation, with x along a and y in the plane of a and b. e is for a held strain, and d for a free crystal. Both change sign in the inverted crystal.", "The remaining notes are on the crystal's structure and ground state.", "In our tests on oxides, the gap in r²SCAN with a U missed measured ones by 0.5 eV on average, and was about as often too wide as too narrow.", "r²SCAN+U can choose the wrong magnetic order, or give one to a crystal that really has none."], "caution": "Some of these results are doubtful; see the notes after them.", "structure": {"cell": {"a": 5.272, "c": 13.888}, "sites": [["Co", "3a", 0, 0, 0], ["In", "3a", 0, 0, 0.2189], ["In", "3a", 0, 0, 0.7239], ["Ge", "3a", 0, 0, 0.5113], ["O", "9b", 0.0212, 0.7274, 0.6026], ["O", "9b", 0.0478, 0.3387, 0.1101]], "relaxed_in": "r²SCAN+U (U = 2.3 eV on Co)", "starting_structure": "a calculated one from the Alexandria database"}, "values": {"largest_longitudinal_e_C_per_m2": 1.94, "largest_longitudinal_d_pC_per_N": 8.6, "largest_shear_d_pC_per_N": 6.9, "size_of_hydrostatic_d_pC_per_N": 8.5, "largest_longitudinal_g_mV_m_per_N": 54.6, "largest_thickness_coupling_k2_percent": 10.5, "largest_shear_thickness_coupling_k2_percent": 3.0, "largest_clamped_film_e31f_C_per_m2": 0.41, "largest_harvesting_figure_GPa": 1.5, "e_C_per_m2": {"e11": -0.13, "e14": 0.12, "e15": -0.24, "e22": 0.06, "e31": -0.85, "e33": -1.94}, "d_pC_per_N": {"d11": -1.0, "d14": 2.4, "d15": -3.7, "d22": 0.0, "d31": 0.0, "d33": -8.6}, "elastic_constants_GPa": {"C11": 319, "C12": 163, "C13": 101, "C33": 226, "C44": 63.9, "C14": 14.4, "C15": 3.3}}, "ground_state": {"method": "r²SCAN+U", "program": "dft", "energy_above_hull_meV_per_atom": 40, "magnetic_order": "antiferromagnetic"}, "notes_on_the_results": {"notes": ["Perturbation theory here doesn't take r²SCAN with spin, so the electronic permittivity, on which k² and g rest in part, is HSE06's. The field's k-mesh was a little too coarse. So HSE06's response is corrected by half of the change that PBEsol+U shows from that mesh to a converged one, since HSE06's electronic permittivity changed by about that share in our tests. Uncorrected, the mean electronic permittivity is 4.11. In our tests HSE06's electronic permittivity was 5% below the measured one in MnO, and 7 to 25% below PBEsol+U's in four oxides.", "The longitudinal e is largest in size along c, at −1.94 C/m². Of that, +0.02 comes from the electrons with the atoms held, and −1.96 from the atoms' shifts, to which the vibration at 225 cm⁻¹ (43% O, 36% In and 15% Co, by kinetic energy) gives −1.61.", "A plate's most nearly longitudinal thickness vibration has a coupling k² of up to 10.5%, with the plate's normal along c. Along it, the static permittivity with the cell held is 15.9, and the stiffness against stretching is 226 GPa. A shear thickness vibration's k² is up to 3.0%, with the normal along (x, y, z) = (0.43, 0.64, 0.64). Its motion is along (x, y, z) = (−0.29, −0.45, 0.84), with an e of 0.54 C/m² in size and a stiffness at zero field of 81.3 GPa. The static permittivity along that normal is 13.1.", "In a film that its substrate holds in the plane, the transverse coefficient e₃₁,f, which is the charge on its faces for a stretch in the plane, is up to 0.41 C/m² in size, with the film's normal along (x, y, z) = (−0.85, 0.00, 0.52). With that normal, e₃₁,f is −0.41 C/m² for a stretch along (x, y, z) = (0.44, 0.52, 0.73), against −0.17 for one across that. Of the −0.41, −0.02 comes from the electrons with the atoms held, and −0.39 from the atoms' shifts, to which the vibration at 225 cm⁻¹ (43% O, 36% In and 15% Co, by kinetic energy) gives −0.40. The harvesting figure e₃₁,f²/ε is up to 1.5 GPa, with the normal along (x, y, z) = (−0.88, 0.00, 0.47), where the film's relative permittivity is 12.7.", "In size, the largest longitudinal d is 8.6 pC/N, along c. The largest voltage coefficient g of a plate with electrodes on its faces, which is d over the free crystal's permittivity, both along its normal, is 54.6 mV m/N, along c. The largest shear coefficient of any cut is 6.9 pC/N in size, with the field along (x, y, z) = (0.41, 0.57, 0.71), and the shear in a plane that contains the field. The hydrostatic coefficient, which is the polarisation that an equal pressure on all sides gives, is 8.5 pC/N in size. For a field along the polar axis, in whichever sense gives the larger result, the least of the three principal strain coefficients is −0.1 pC/N. That is no further from zero than its error of 0.8 pC/N, so its sign isn't settled.", "A comparison in PBEsol, with a U of 3.32 eV on Co, on the crystal relaxed again, gave no result. One of its runs stopped before its end. That relaxation, and any run in PBEsol with phonons or Berry phases, count in this record's times, but not in its values."]}, "run_times": {"this_property": ["r²SCAN+U finite-difference Γ-point phonons with their ground state (20 atoms, 64 k-points, spin-polarised): 23 min on 16 vCPUs (Intel Xeon).", "r²SCAN+U single point with Berry-phase polarisation, 74 runs (20 atoms, spin-polarised): from 33 s (144 k-points) to 2.0 min (210 k-points) on 16 vCPUs, summing to 79 min.", "HSE06 single point (20 atoms, 24 k-points, spin-polarised): 4.1 min on 16 vCPUs (Intel Xeon).", "HSE06 DFPT permittivity and Born charges with their ground state (20 atoms, 24 k-points, spin-polarised): 37 min on 32 vCPUs (Intel Xeon).", "PBEsol+U single point, 6 runs (20 atoms, spin-polarised): from 16 s (24 k-points, light settings) to 43 s (48 k-points) on 4 vCPUs (Intel Xeon), summing to 2.7 min.", "PBEsol+U single point, 2 runs (20 atoms, 168 k-points, spin-polarised): 36 s each on 16 vCPUs (Intel Xeon).", "PBEsol+U search for the lowest filling of the orbitals, 3 runs (20 atoms, 12 k-points, spin-polarised, light settings): 13 to 21 s each on 4 vCPUs (Intel Xeon), summing to 49 s.", "PBEsol+U single point with band energies, 4 runs (20 atoms, 168 k-points, spin-polarised): from 13 s (bands at 7 k-points) to 2.1 min (bands at 154 k-points) on 16 vCPUs, summing to 4.0 min.", "PBEsol+U DFPT permittivity and Born charges with their ground state (20 atoms, 24 k-points, spin-polarised): 3.4 min on 16 vCPUs (Intel Xeon).", "PBEsol+U DFPT permittivity and Born charges with their ground state (20 atoms, 96 k-points, 384-point k-mesh for the field's response in a reduced basis, spin-polarised): 10 min on 32 vCPUs (Intel Xeon).", "PBEsol+U relaxation (20 atoms, 48 k-points, spin-polarised, 6 steps): 22 s on 16 vCPUs (Intel Xeon).", "PBEsol+U DFPT Γ-point phonons, permittivity and Born charges with their ground state, unfinished (20 atoms, 96 k-points, spin-polarised): 1.9 h on 16 vCPUs (Intel Xeon).", "Together these used 86 vCPU-hours."]}}